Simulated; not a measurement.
{"formula": "ScMnGa5", "space_group": "P4/mmm", "property": "orbital make-up of the electronic states", "method": {"name": "r²SCAN, with Löwdin's projections of the states", "program": "our DFT code", "known_error": "In our tests on 61 crystals, our DFT code and VASP agreed within 0.05 eV on a centre and 1 point on a share nine times in ten, but another choice of orbitals often changes a share by 10 to 60% of itself, and typically moves a centre by 0.1 eV, or by 0.3 for an early metal's d and 0.7 for a metal's p."}, "notes": ["Our DFT code projects the states on free atoms' orbitals, made orthogonal by Löwdin's method, and our own script averages over energy, so counts and shares are approximate.", "A shell's centre is the mean energy of the middle 80% of its filled states, over all its element's atoms, and its marks are the means around their 10% and 90% points. Its count includes its share of the bonds, so a formally empty shell has one too.", "Energies are from the Fermi level, and states are counted down to −12 eV, or −17 for Sc 3d, Ga 4s and Ga 4p. A shell may have gaps between its marks, so its centre is a mean and needn't be a level. Weight in a distant band can pull a mark far out, and the centre too.", "Densities of states are of both spins, and are converged to about 5%, except beside narrow peaks and in dips. Those at the Fermi level are averaged over about 0.1 eV, so beside a steep edge they take in its tail.", "The rest of the states lies in shells that aren't named, such as most elements' outer s, or in no orbital, as between the atoms. Most metals' empty p shells aren't projected on, so their neighbours' counts and shares take in part of that weight.", "The d shell of Sc is wide enough to take in part of the neighbours' states, so its weight in the filled states and at the Fermi level can be too high.", "The remaining notes are on the crystal's structure and ground state.", "r²SCAN can give a metal moments that are too large, or that the real one lacks, and can choose the wrong order."], "caution": "The crystal's structure or ground state is in some doubt; see the notes after the results.", "structure": {"cell": {"a": 4.192, "c": 6.685}, "sites": [["Sc", "1a", 0, 0, 0], ["Mn", "1b", 0, 0, 0.5], ["Ga", "1c", 0.5, 0.5, 0], ["Ga", "4i", 0, 0.5, 0.2966]], "relaxed_in": "r²SCAN", "starting_structure": "a calculated one from the Alexandria database"}, "values": {"filled_shells": {"Sc 3d": {"electrons_per_atom": 2.1, "centre_eV": -2.32, "lower_mark_eV": -6.4, "upper_mark_eV": -0.5}, "Mn 3d": {"electrons_per_atom": 5.8, "centre_eV": -2.4, "lower_mark_eV": -4.2, "upper_mark_eV": -0.7}, "Ga 4s": {"electrons_per_atom": 1.1, "centre_eV": -6.55, "lower_mark_eV": -9.8, "upper_mark_eV": -2.5}, "Ga 4p": {"electrons_per_atom": 2.1, "centre_eV": -3.73, "lower_mark_eV": -8.4, "upper_mark_eV": -0.9}}, "states_at_the_fermi_level_per_eV_per_atom": 0.35, "mean_states_per_eV_per_atom_in_ranges_from_the_fermi_level": {"−1.5 to 0 eV": 0.46, "−0.3 to 0 eV": 0.34, "0 to 0.3 eV": 0.34, "0 to 1.5 eV": 0.44}, "shares_at_the_fermi_level_percent": {"Ga 4p": 41, "Mn 3d": 30, "Sc 3d": 18, "Ga 4s": 8, "the rest": 3}, "states_at_the_fermi_level_per_eV_per_atom_of_its_element": {"Sc 3d": 0.44, "Mn 3d": 0.73, "Ga 4s": 0.038, "Ga 4p": 0.2}}, "ground_state": {"method": "r²SCAN", "program": "our DFT code", "energy_above_hull_meV_per_atom": 14, "magnetic_order": "antiferromagnetic"}, "notes_on_the_results": {"notes": ["Within 1.5 eV of the Fermi level the density of states, per eV and atom and averaged over about 0.1 eV, is highest (0.66) at −0.90 eV. Within 1.5 eV of the Fermi level it is lowest (0.27) at −0.35 eV.", "The remaining notes are on the crystal's structure and ground state.", "Against the structure on which the magnetic orders were first compared, the lowest one's relaxation strains the crystal by up to 1.3%."]}, "run_times": {"this_property": ["Our DFT code, r²SCAN single point with density of states (14 atoms, 6×6×6 k-mesh, 1,210-point k-mesh for the density of states, spin-polarised): 87 s on 16 vCPUs (Intel Xeon)."]}}